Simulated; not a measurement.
{"formula": "Ni3PtSi4", "space_group": "P2_1/m", "property": "surface energy and work function", "of": {"face": "(0 1 2)", "termination": "4 Si, with Ni3Pt at 0.81 Å beneath it as cut"}, "method": {"name": "r²SCAN on a slab", "program": "dft", "known_error": "In our r²SCAN tests, work functions were 0.2 eV too low on average and up to 0.7 (37 faces of 16 crystals), and five elements' mean surface energies within 21% of measurement; compounds' are untested."}, "notes": ["The slab has no spin, so any moment that Ni would take up at the face is left out.", "The surface stress is rough: in our test on one face of a metal, it went from 0.8 to 1.9 N/m with the mesh and the thickness.", "The cut breaks 17.3 Ni–Si (2.29 to 2.45 Å), 5.8 Pt–Si (2.42 to 2.54 Å), 2.9 Ni–Ni (2.68 to 2.83 Å), 2.9 Ni–Pt (2.79 Å) and 2.9 Si–Si (2.65 Å) bonds per nm², for the two new faces together.", "The slab is bare and stoichiometric. A learned potential (PET-OMat) chose its cut and starting positions, from which r²SCAN relaxed it. A reconstruction may have been missed, and no other thickness was tried.", "The values leave out spin–orbit coupling."], "structure": {"cell": {"a": 5.217, "b": 3.423, "c": 11.401, "beta": 90.28}, "sites": [["Ni", "2e", 0.0028, 0.25, 0.3506], ["Ni", "2e", 0.5063, 0.25, 0.9011], ["Ni", "2e", 0.5065, 0.25, 0.4096], ["Pt", "2e", 0.0048, 0.25, 0.8423], ["Si", "2e", 0.1781, 0.25, 0.5401], ["Si", "2e", 0.2009, 0.25, 0.0415], ["Si", "2e", 0.6632, 0.25, 0.219], ["Si", "2e", 0.676, 0.25, 0.6957]], "relaxed_in": "r²SCAN", "starting_structure": "an ordered model of a disordered alloy, made by putting other elements into a structure from the Materials Project or the Crystallography Open Database and relaxing it with the learned potential PET-OMat", "slab": {"atoms": 64, "thickness_A": 11.7, "surface_cell": {"a": 5.22, "b": 13.3, "gamma": 90.2}}}, "values": {"surface_energy_J_per_m2": 1.56, "work_function_eV": 4.85, "tensile_surface_stress_averaged_over_directions_N_per_m": 0.1, "outer_atoms_move_out_from_slab_middle_A": {"Si": {"least": -0.26, "greatest": -0.07}}}, "ground_state": {"method": "r²SCAN", "program": "dft", "energy_above_hull_meV_per_atom": 6, "magnetic_order": "none"}, "run_times": {"this_property": ["The learned potential PET-OMat, first guess at the structure, which DFT may not use (16 atoms): 10 s on 4 vCPUs (AMD EPYC).", "The learned potential PET-OMat, screening and relaxations of candidate slabs, 3 runs (at most 112 atoms): from 36 s (1 face) to 7.6 min (14 faces) on 16 vCPUs, summing to 10 min.", "r²SCAN relaxation in a fixed cell, 4 runs (cell with vacuum): from 30 s (32 atoms, 42 k-points, 6 steps) to 2.3 min (64 atoms, 24 k-points, 5 steps) on 16 vCPUs, summing to 5.1 min.", "r²SCAN single point, 8 runs: from 33 s (16 atoms, 1,040 k-points) to 2.1 min (64 atoms, 55 k-points, cell with vacuum) on 16 vCPUs, summing to 10 min.", "Together these used 6.7 vCPU-hours.", "These runs were for 4 cuts of its faces together."]}}